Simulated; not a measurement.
{"formula": "AgZnF3", "space_group": "Pm-3m", "property": "Seebeck coefficient against doping and temperature", "of": {"carriers": "electrons"}, "method": {"name": "Boltzmann equation at a constant relaxation time, on r²SCAN's bands with spin–orbit coupling", "program": "The DFT code and BoltzTraP2 26.3.1"}, "notes": ["BoltzTraP2 interpolated the bands from 115 k-points that symmetry leaves distinct, and misses further points near the edges by about 1 meV.", "Each mass is that of one parabolic band with as many electrons and the same conductivity or Seebeck coefficient.", "While one sign of carrier conducts, the coefficient depends on how the relaxation time changes with energy, and not on its length. The second set of values has scattering in proportion to the density of states, which in doped crystals missed measurements by more, nearly always falling short, and sometimes had the wrong sign.", "The highest power factor is sought among the dopings of 10¹⁷ to 10²¹ per cm³ that give the coefficient the carriers' own sign, and leave the Fermi level within 0.5 eV of the gap.", "Doping only moves the Fermi level in the static crystal's bands, which is crude at 10²¹ per cm³. Phonon drag and polarons are left out, and whether the crystal can be so doped or so heated isn't calculated.", "The remaining notes are on the crystal's structure and ground state.", "A real form can lie above another if it is made at high pressure or temperature. DFT can also misrank two forms, as r²SCAN puts rutile above anatase, and hcp Co above bcc.", "r²SCAN puts Cu's and Ag's filled d levels too high, so such a compound's gap is typically 1 to 2 eV too narrow, and can close."], "caution": "Some of these results are doubtful; see the notes after them.", "structure": {"cell": {"a": 3.984}, "sites": [["Ag", "1a", 0, 0, 0], ["Zn", "1b", 0.5, 0.5, 0.5], ["F", "3c", 0, 0.5, 0.5]], "relaxed_in": "r²SCAN", "starting_structure": "a calculated one from the Materials Project"}, "values": {"net_doping_per_cm3": [1e+18, 1e+19, 1e+20, 1e+21], "seebeck_coefficient_microvolt_per_K": {"300 K": [-388, -199, -61, null], "600 K": [-478, -283, -113, null], "900 K": [-531, -335, -153, null]}, "seebeck_coefficient_with_scattering_by_density_of_states_microvolt_per_K": {"300 K": [-339, -157, -39, null], "600 K": [-430, -237, -79, null], "900 K": [-482, -287, -113, null]}, "conductivity_over_relaxation_time_1e18_per_ohm_m_s": {"300 K": [0.063, 0.63, 6.1, null], "600 K": [0.062, 0.62, 6.0, null], "900 K": [0.061, 0.61, 5.9, null]}, "fermi_level_above_the_conduction_band_bottom_eV": {"300 K": [-0.05, 0.02, 0.17, null], "600 K": [-0.16, -0.03, 0.16, null], "900 K": [-0.28, -0.1, 0.14, null]}, "conductivity_mass_in_electron_masses": {"300 K": [0.45, 0.45, 0.46, null], "600 K": [0.46, 0.46, 0.47, null], "900 K": [0.46, 0.47, 0.48, null]}, "seebeck_mass_in_electron_masses": {"300 K": [0.44, 0.44, 0.45, null], "600 K": [0.44, 0.44, 0.45, null], "900 K": [0.45, 0.45, 0.45, null]}, "highest_power_factor_over_relaxation_time_1e10_W_per_m_K2_s": {"300 K": 2.8, "600 K": 7.7, "900 K": 14}, "doping_at_that_power_factor_per_cm3": {"300 K": 3e+19, "600 K": 7e+19, "900 K": 1e+20}, "seebeck_coefficient_at_that_power_factor_microvolt_per_K": {"300 K": -130, "600 K": -132, "900 K": -132}, "gap_of_these_bands_eV": 2.03}, "ground_state": {"method": "r²SCAN", "program": "dft", "energy_above_hull_meV_per_atom": 33, "magnetic_order": "none"}, "notes_on_the_results": {"notes": ["The bands have a gap of 2.03 eV, against a gap of 2.04 eV without spin–orbit coupling.", "Within 0.3 eV of their bottom, the conduction bands have minima at Γ (one valley).", "A null Seebeck coefficient at one doping is where the Fermi level would lie over 0.5 eV beyond the gap, which wasn't calculated.", "The remaining notes are on the crystal's structure and ground state.", "The crystal lies 33 meV per atom above another structure of this formula, one built by analogy in space group R-3c."], "on_the_method": {"known_error": "In our only tests with gaps over 1 eV in r²SCAN, on three oxides and TiCoSb, whose gaps reach 2.2 eV, it fell short of all 14 measured coefficients, typically by a third."}}, "run_times": {"this_property": ["r²SCAN+SOC single point with band energies, 3 runs (5 atoms, 128 k-points): from 9 s (bands at 26 k-points) to 13 s (bands at 89 k-points) on 4 vCPUs (AMD EPYC), summing to 33 s.", "BoltzTraP2, band interpolation and Boltzmann transport (5 atoms, 8 bands, 115 irreducible k-points): 7 s on 4 vCPUs (AMD EPYC).", "BoltzTraP2, band interpolation and search for valleys (5 atoms, 8 bands, 115 irreducible k-points): 2 s on 4 vCPUs (AMD EPYC).", "Together these used 2.8 vCPU-minutes."]}}